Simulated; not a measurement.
{"formula": "NaMnIBr2", "space_group": "P2_1/m", "property": "magnetic ground state among collinear orders", "method": {"name": "r²SCAN+U+rVV10 (U = 1.7 eV on Mn)", "program": "dft", "known_error": "On oxides and halides with a U in our tests, it told rightly whether a magnet has a net moment or is an antiferromagnet in 158 of 184, missed measured ordered moments by 0.3 μB on average, and gave an order to 10 of 11 that really have none. Its competing phases and elements may have used any of our builds. Put on one zero, their energies agreed within 0.13 meV per atom in nine of ten, but about one magnetic run in fifty ended in another state."}, "notes": ["The moments are spins alone, and a site's is that within a sphere whose radius is about 0.4 of its atom's shortest bond.", "A label such as Br2 counts that element's sites, in the structure's order.", "The values with spin–orbit coupling rest on a further run, with no atom moved and the spins started along c. All the others leave it out.", "In our tests on five chlorides and bromides, the gap in r²SCAN with a U was up to 1.5 eV too narrow."], "caution": "Some of these results are doubtful; see the notes after them.", "structure": {"cell": {"a": 7.374, "b": 4.138, "c": 10.348, "beta": 106.2}, "sites": [["Na", "2e", 0.2036, 0.25, 0.469], ["Mn", "2e", 0.359, 0.25, 0.8444], ["I", "2e", 0.4754, 0.75, 0.6771], ["Br", "2e", 0.0148, 0.25, 0.686], ["Br", "2e", 0.7153, 0.25, 0.0071]], "relaxed_in": "r²SCAN+U+rVV10 (U = 1.7 eV on Mn)", "starting_structure": "a calculated one from the Alexandria database"}, "values": {"magnetic_order": "antiferromagnetic", "kind_of_order_is_decided_in_this_method": true, "net_moment_μB_per_formula_unit": 0.0, "site_moments_μB": {"Mn": [4.52, -4.52], "I": [0.04, -0.04], "Br2": [0.06, -0.06]}, "with_spin_orbit": {"sizes_of_spin_moments_μB": {"Mn": 4.52}}, "without_it_on_the_same_k_points": {"sizes_of_spin_moments_μB": {"Mn": 4.52}}, "list_of_orders": [{"order": "the ground state's order (spins opposed in none of the Mn–Mn pairs at 3.90 Å, all at 7.22 Å, all at 7.37 Å and none at 7.88 Å)", "energy_meV_per_magnetic_atom": -0.7}, {"order": "spins opposed in none of the Mn–Mn pairs at 3.90 Å, none at 7.22 Å, none at 7.37 Å and all at 7.88 Å", "energy_meV_per_magnetic_atom": -0.7}, {"order": "spins opposed in none of the Mn–Mn pairs at 3.90 Å, all at 7.22 Å, all at 7.37 Å and all at 7.88 Å", "energy_meV_per_magnetic_atom": -0.4}, {"order": "parallel spins", "energy_meV_per_magnetic_atom": 0}, {"order": "spins opposed in all of the Mn–Mn pairs at 3.90 Å, none at 7.22 Å, all at 7.37 Å and none at 7.88 Å", "energy_meV_per_magnetic_atom": 2.3}]}, "ground_state": {"method": "r²SCAN+U+rVV10", "program": "dft", "energy_above_hull_meV_per_atom": 46}, "notes_on_the_results": {"notes": ["By their coarse meshes of k-points, the list's energies can be several meV off.", "The crystal's relaxation moved far from the starting structure.", "Spins are parallel out to 7.03 Å, and opposed in all of the Mn–Mn pairs at 7.22 Å and in all at 7.37 Å. The spins form alternating (1 0 −1) layers, 6.7 Å apart.", "This is the lowest state found from 29 collinear starts. The list's distances and energies, per Mn, are from rougher runs with fewer k-points, on one structure close to the final one. With the two compared states relaxed and with the full k-points, this state lies 0.7 meV per Mn below parallel spins. The list leaves out further states.", "Parallel spins end 304 meV per Mn lower from a later start than from their first one, which may come from another structure, other moments or another filling of the orbitals."]}}